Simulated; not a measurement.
{"formula": "La2RhPt3Sb4", "space_group": "P-4m2", "property": "plasma frequency and Fermi velocity", "method": {"name": "r²SCAN", "program": "The DFT code and BoltzTraP2 26.3.1", "known_error": "In our tests on 28 metals, its plasma frequencies missed the measured ones by 13% in the median and were mostly too high, most of all in the magnets Fe and FeSn, at 1.7 and 2.6 times the measured."}, "notes": ["BoltzTraP2 interpolated the bands from 1470 irreducible k-points. The sums over the Fermi surface are at 300 K, without spin–orbit coupling. The plasma frequency is Drude's, unscreened. All electrons are taken to have one mean free path λ, which isn't calculated. Correlations that make electrons heavier are left out."], "values": {"plasma_frequency_eV": 3.5, "rms_fermi_velocity_1e5_m_per_s": 5.3, "resistivity_times_mean_free_path_1e-16_ohm_m2": 22.8, "lowest_plasma_frequency_eV": 2.67, "highest_plasma_frequency_eV": 3.85, "resistivity_times_mean_free_path_along_best_axis_1e-16_ohm_m2": 18.6, "resistivity_times_mean_free_path_along_worst_axis_1e-16_ohm_m2": 41.2}, "structure": {"cell": {"a": 4.663, "c": 10.468}, "sites": [["La", "2g", 0, 0.5, 0.2377], ["Rh", "1a", 0, 0, 0], ["Pt", "1b", 0.5, 0.5, 0], ["Pt", "2g", 0, 0.5, 0.6251], ["Sb", "1c", 0.5, 0.5, 0.5], ["Sb", "1d", 0, 0, 0.5], ["Sb", "2g", 0, 0.5, 0.8747]], "relaxed_in": "r²SCAN", "starting_structure": "a calculated one from the Alexandria database"}, "ground_state": {"method": "r²SCAN", "program": "dft", "energy_above_hull_meV_per_atom": 49, "magnetic_order": "none"}, "notes_on_the_results": {"notes": ["The plasma frequency is 3.85 eV in the ab plane and 2.67 along c, with a root mean square of 3.50. On their own k-mesh, these sums have 0.38 states per eV and atom at the Fermi level.", "The resistivity times λ is 18.6 × 10⁻¹⁶ Ω m² in the ab plane and 41.2 along c, with a harmonic mean of 22.8."]}, "run_times": {"this_property": ["r²SCAN single point with band energies (10 atoms, 196 k-points, bands at 40 k-points): 37 s on 4 vCPUs (AMD EPYC).", "r²SCAN single point with band energies, 9 runs (10 atoms, 196 k-points): from 13 s (bands at 105 k-points) to 44 s (bands at 594 k-points) on 16 vCPUs (AMD EPYC), summing to 4.9 min.", "BoltzTraP2, band interpolation and Boltzmann transport, 5 runs (10 atoms, 5 bands): from 3 s (40 irreducible k-points) to 16 s (1,470 irreducible k-points) on 4 vCPUs (AMD EPYC), summing to 37 s.", "Together these used 84 vCPU-minutes."]}}